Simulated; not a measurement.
{"formula": "Sc6GaTe2", "space_group": "P-62m", "property": "magnetic ground state among collinear orders", "method": {"name": "r²SCAN", "program": "dft", "known_error": "On metals with no moment on V to Ni or in an f shell in our tests, it told rightly whether a magnet has a net moment or is an antiferromagnet in 4 of 7, gave moments to 7 of 18 that have no magnetic order, and made weak magnets' moments several times too large. Its competing phases and elements may have used any of our builds. Put on one zero, their energies agreed within 0.13 meV per atom in nine of ten, but about one magnetic run in fifty ended in another state."}, "notes": ["The moments are spins alone, and a site's is that within a sphere whose radius is about 0.4 of its atom's shortest bond.", "A label such as Sc1 counts that element's sites, in the structure's order.", "The values with spin–orbit coupling rest on a further run, with no atom moved and the spins started along c. All the others leave it out."], "caution": "Some of these results are doubtful; see the notes after them.", "values": {"magnetic_order": "antiferromagnetic", "kind_of_order_is_decided_in_this_method": true, "net_moment_μB_per_formula_unit": 0.0, "site_moments_μB": {"Sc1": [0.41, -0.41, 0.32, -0.32]}, "with_spin_orbit": {"sizes_of_spin_moments_μB": {"Sc": {"from": 0.0, "to": 0.41}}}, "without_it_on_the_same_k_points": {"sizes_of_spin_moments_μB": {"Sc": {"from": 0.0, "to": 0.41}}}, "list_of_orders": [{"order": "the ground state's order (spins opposed in all of the Sc1–Sc1 pairs at 3.97 Å, 2/3 at 4.08 Å and 1/3 at 5.69 Å)", "energy_meV_per_magnetic_atom": -13.6}, {"order": "spins opposed in all of the Sc1–Sc1 pairs at 3.97 Å, none at 4.08 Å and all at 5.69 Å (0.2 μB on Sc)", "energy_meV_per_magnetic_atom": -4.2}, {"order": "no moments", "energy_meV_per_magnetic_atom": 0}]}, "structure": {"cell": {"a": 7.657, "c": 3.992}, "sites": [["Sc", "3f", 0.3946, 0, 0], ["Sc", "3g", 0.759, 0, 0.5], ["Ga", "1a", 0, 0, 0], ["Te", "2d", "1/3", "2/3", 0.5]], "relaxed_in": "r²SCAN", "starting_structure": "a calculated one, made by putting other elements into a structure from the Materials Project or the Crystallography Open Database and relaxing it with the learned potential PET-OMat"}, "ground_state": {"method": "r²SCAN", "program": "dft", "energy_above_hull_meV_per_atom": 12}, "notes_on_the_results": {"notes": ["By their coarse meshes of k-points, the list's energies can be several meV off.", "The crystal lies 12 meV per atom above another structure of this formula, one built by analogy with a form of Sc₆AgTe₂, in space group Pnma.", "Spins are opposed in all of the Sc1–Sc1 pairs at 3.99 Å and in 2/3 at 4.08 Å. DFT often gives a metal weak moments that the real one lacks, so this one's may not be real.", "This is the lowest state found from nine collinear starts. The list's distances and energies, per magnetic atom, are from rougher runs with fewer k-points, on the structure relaxed from parallel spins. With the two compared states relaxed and with the full k-points, this state lies 13.3 meV per magnetic atom below the state without moments. The atoms that count as magnetic here are half of the Sc."]}}